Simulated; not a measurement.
{"formula": "Hf6AlN", "space_group": "R-3", "property": "relaxed structure and formation energy", "method": {"name": "r²SCAN", "program": "dft", "known_error": "On alloys and other crystals with few anions or none in our tests, it missed measured formation enthalpies by 0.05 eV per atom and volumes by 1.5% on average. Its competing phases and elements may have used any of our builds. Put on one zero, their energies agreed within 0.13 meV per atom in nine of ten, but about one magnetic run in fifty ended in another state."}, "notes": ["A learned potential took the relaxation's first steps, and DFT finished it. No distortion of lower symmetry was looked for, except any that an order of spins or orbitals brings, so the crystal may be unstable against one.", "The values with spin–orbit coupling rest on a further run, with no atom moved. All the others leave it out.", "The hull is built from a list of measured and predicted phases of these elements, in the same method. Most of those were relaxed by a learned potential and then loosely by DFT, which in a few left the potential's cell as it was.", "In our tests the cohesive energies of 22 transition metals missed by 0.4 eV per atom on average, and a compound carries its elements' errors in proportion.", "The states at the Fermi level are averaged over about 0.1 eV.", "The formation energy is relative to hcp Hf, fcc Al and N₂ molecules.", "Our list of phases has no other structure of this formula, so none was compared."], "values": {"formation_energy_eV_per_atom": -0.561, "energy_above_hull_meV_per_atom": 102, "cohesive_energy_eV_per_atom": 6.38, "band_gap_eV": 0.0, "states_at_fermi_level_per_eV_per_atom": 0.76, "unenhanced_sommerfeld_coefficient_mJ_per_K2_per_mol_of_atoms": 1.8, "density_g_per_cm3": 12.09, "volume_Å3_per_atom": 19.09, "magnetic_order": "none", "formation_energy_with_spin_orbit_eV_per_atom": -0.562, "band_gap_with_spin_orbit_eV": 0.0, "states_at_fermi_level_with_spin_orbit_per_eV_per_atom": 0.78, "dimensions_of_bonding": 3, "is_polar": false, "nearest_neighbours_Å": {"Hf–N": 2.23, "Hf–Al": 3.05}, "neighbours": {"Hf": "1 N at 2.23 Å, 10 Hf at 2.98 to 3.53 Å and 2 Al at 3.05 and 3.16 Å", "Al": "12 Hf (6 at 3.05 and 6 at 3.16 Å) [cuboctahedron]", "N": "6 Hf at 2.23 Å [NHf₆ octahedron]"}, "lowest_mixture_of_other_formulas": [{"formula": "Hf6N", "space_group": "P-31c", "share_of_atoms": 0.606, "formation_energy_eV_per_atom": -0.611, "structure_is_from": "OQMD"}, {"formula": "Hf4Al3", "space_group": "P6/mmm", "share_of_atoms": 0.202, "formation_energy_eV_per_atom": -0.446, "structure_is_from": "the Materials Project"}, {"formula": "Hf3AlN", "space_group": "Cmcm", "share_of_atoms": 0.192, "formation_energy_eV_per_atom": -1.051, "structure_is_from": "the Materials Project"}], "energy_above_that_mixture_meV_per_atom": 102}, "structure": {"cell": {"a": 8.365, "c": 7.561}, "sites": [["Hf", "18f", 0.0733, 0.2496, 0.6623], ["Al", "3a", 0, 0, 0], ["N", "3b", 0, 0, 0.5]], "relaxed_in": "r²SCAN", "before_relaxation": {"source": "a calculated one from the Alexandria database", "space_group": "R-3", "cell": {"a": 8.382, "c": 7.605}, "sites": [["Hf", "18f", 0.0699, 0.2484, 0.6627], ["Al", "3a", 0, 0, 0], ["N", "3b", 0, 0, 0.5]]}}, "notes_on_the_results": {"notes": ["No lower state came from starting with parallel or opposed spins."]}, "run_times": {"relaxation_and_ground_state": ["The learned potential PET-MAD, first guess at the structure, which DFT may not use (8 atoms): 20 s on 4 vCPUs (AMD EPYC).", "r²SCAN single point, 7 runs (8 atoms): from 11 s (250 k-points, light settings) to 31 s (250 k-points, spin-polarised, light settings) on 4 vCPUs (AMD EPYC), summing to 2.4 min.", "r²SCAN single point, 4 runs (spin-polarised, light settings): from 11 s (16 atoms, 5×5×5 k-mesh) to 21 s (8 atoms, 250 k-points) on 16 vCPUs (AMD EPYC), summing to 58 s.", "r²SCAN relaxation (8 atoms, 275 k-points, 6 steps): 16 s on 16 vCPUs (AMD EPYC).", "r²SCAN single point with band energies (8 atoms, 7×7×7 k-mesh, bands at 244 k-points): 12 s on 16 vCPUs (AMD EPYC).", "r²SCAN single point with density of states (8 atoms, 144 k-points, 1,152-point k-mesh for the density of states): 13 s on 16 vCPUs (AMD EPYC).", "r²SCAN+SOC single point with density of states (8 atoms, 144 k-points, 1,152-point k-mesh for the density of states): 29 s on 16 vCPUs (AMD EPYC).", "Together these used 45 vCPU-minutes."]}}